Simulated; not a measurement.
{"step": "MoO2Cl2* → MoOCl2* + O*", "covered_by": "Cl*, 10 in the cell, or 8.1 a nm²", "face": "tetragonal MoSi₂(112)", "about": "Part of a network of reactions for the thermal atomic layer deposition of MoSi2 on itself. The slab was cut from the crystal at rev-vdW-DF2's lattice (a = 3.215, c = 7.867 Å), and is 8.3 Å thick, with its lowest 57% of atoms held and Si outermost. In rev-vdW-DF2 it had the lowest surface energy of 19 endings of 9 low-index faces that aren't polar, each in its smallest cell, at chemical potentials midway between those of the film's equilibria with its two neighbouring solids. In rev-vdW-DF2's tests of this slab with Cl, CO and an adatom, a finer k-mesh than the energies' moved an energy of adsorption by up to 0.02 eV (1.8%), a wider cell (where the site was the same) by 0.03 eV (2.3%), and more held layers by 0.09 eV (7.4%), where the percentages are of those energies' mean size. Its outer atoms shift off their symmetric places, in patterns that lie within 0.02 eV a cell of one another. The film is taken to be this form of the crystal, though it may grow in another, or be amorphous.", "method": "Plane-wave PAW DFT in our DFT code. rev-vdW-DF2 made the structures and vibrations, from starts that learned potentials proposed, and r²SCAN+rVV10, optB88-vdW and RPBE are single points on those structures. optB88-vdW is close kin to rev-vdW-DF2, so their agreement shows little. RPBE has no dispersion, so it binds large fragments too weakly, to the slab and to each other. A star marks what is adsorbed. Energies are electronic, with no zero-point energy unless they say so. PET-MAD ran with D3 dispersion. The slab is Mo24Si60, with its lowest 48 atoms held, in a cell of 1.24 nm² by 25 Å, with a dipole correction. Its k-mesh is 2×2 shifted for structures and 3×3 for energies, which are extrapolated from a Gaussian smearing of 0.2 eV. Each energy had a search for lower electronic states. rev-vdW-DF2's also tested for a magnet, and the other methods have spin only where it found one. In a bond or a structure the slab's atoms are marked (s) and the layer's (l), and z is from the slab's highest atom under the layer alone. Atoms count as bonded within 1.22 times the sum of their covalent radii plus 0.1 Å, and hollows of different stacking aren't told apart. Wavenumbers are with the slab held still, so by the reduced mass the stretch of a bond to one of its atoms is too low, by up to about half where that atom is much the lighter. The layer is held still too, so the stretch of a heavy atom's bond to one of its light atoms can be several times too low. The layer's copies are spectators, and whatever the equation names is added to them. Every structure has that same count, which stay whole on the slab but are arranged anew, and its energy is taken against the layer alone, as its own search arranged it, which needn't be the lowest way. What is added can squeeze the spectators into the rest of a small cell, which can cost more than on a wide face at this coverage. Only a metal atom that is added, bare or in a complex, may bond to spectators, and not if one of its ligands is their like. Any other bond to one counts as another species, and so as another step. Whether such a layer would form, or last at a process's temperature, isn't tested here. Each reactant and product is at its lowest found, in a cell of its own with the whole layer. But MoO2Cl2* was sought by landing the free molecule, so a lower form may lie behind a barrier. A path may pass through such a form, and the values still count from the given one.", "the_layer_alone_in_rev-vdW-DF2": {"copies_by_their_bonds": {"Cl to 1 Si": 7, "Cl to 1 Mo and 1 Si": 3}, "it_rebuilds_the_face": "It moves atoms of the slab by up to about 1.3 Å."}, "search": "The learned potential PET-MAD began 18 scans and 40 guesses with the bonds half made, tried tops in 112 further arrangements of the spectators, and refined the lowest. A further search put DFT's top on the clean face among the spectators. DFT tried only the lowest few paths, and a lower one may exist. Moves between sites, of the spectators too, are taken to be faster than the step.", "known_errors": ["Against 15 barriers of small molecules on Ru, Rh, Ir and NiAl, derived from measurements (three are those of functionals that match molecular beams, one of them RPBE), the mean absolute error was 0.41 eV (46% of the mean size) in rev-vdW-DF2, 0.50 (55%) in r²SCAN+rVV10, 0.35 (39%) in optB88-vdW and 0.16 (18%) in RPBE. On average rev-vdW-DF2 put the 7 from the gas 0.56 eV (77%) too low, the 5 splittings on the surface 0.29 eV (31%) too low and the 3 recombinations 0.28 eV (22%) too high. In rev-vdW-DF2, 29 differences between them of over 0.2 eV (0.87 on average) were 58% off, and 86% had the right sign. So rev-vdW-DF2 missed our pass mark (0.2 eV and 25%, with differences under 50% off and 85% right in sign). RPBE met it. Trends between faces are barely tested. No measured case had a halogen, a precursor or a large ligand, or was on Mo or a silicide.", "In all 26 whole reactions that were checked against tabulated enthalpies (of metal halides, carbonyls and RuO₄), all four methods put the way from the gaseous precursor to the film too far uphill, by a mean 1.6 to 1.9 eV a molecule (47% to 57% of the mean size). Their spread doesn't show this error, and how it's shared among the steps is unknown.", "That check is of clean faces. Among spectators only two values were checked, water's binding among O on Ru and CO's barrier to burning among O on Rh (with 0.44 of a layer, against the measured 0.5), and the mean absolute error was 0.18 eV (20% of the mean size) in rev-vdW-DF2, 0.33 (37%) in r²SCAN+rVV10, 0.18 (21%) in optB88-vdW and 0.27 (30%) in RPBE. These are too few for a pass.", "A lower arrangement may exist. A fragment that is no step's reactant has seldom had such a start.", "Of 161 random states and tops on covered faces, a search twice as long from another seed found one lower by over 0.1 eV for 29 (18%), by 1.12 eV at most, and only a higher one for 25. It found one for 1 of the 2 that had none.", "In 14 random cases with no spin in the narrower cells, VASP's r²SCAN+rVV10 gave the saddles' heights over their two ends within 0.008 eV of this program's on average (1.0% of their mean size), and 0.04 eV at worst."], "outcome": "The top is a saddle that was converged on DFT's forces, with a negative curvature along its mode. DFT relaxations from its two sides gave the structures before and after it. Those could stop at 0.05 eV/Å, so either may be a shelf and no true minimum.", "top_above_the_reactants_eV": {"covered": {"rev-vdW-DF2": 0.3, "r²SCAN+rVV10": 0.13, "optB88-vdW": 0.38, "RPBE": 0.4, "range": "0.27 eV, 89% of their mean size (0.25 eV without RPBE)"}, "clean": {"rev-vdW-DF2": 0.39, "r²SCAN+rVV10": 0.17, "optB88-vdW": 0.47, "RPBE": 0.52}}, "top_above_the_free_molecule_eV": {"covered": {"rev-vdW-DF2": -0.75, "r²SCAN+rVV10": -1.27, "optB88-vdW": -0.74, "RPBE": 2.08, "range": "3.35 eV, 277% of their mean size (0.53 eV without RPBE)", "signs": "differ, but only by RPBE's"}, "clean": {"rev-vdW-DF2": -2.57, "r²SCAN+rVV10": -3.07, "optB88-vdW": -2.55, "RPBE": -0.88}}, "rise_of_the_top_from_the_clean_face_eV": {"rev-vdW-DF2": 1.82, "r²SCAN+rVV10": 1.8, "optB88-vdW": 1.81, "RPBE": 2.96, "range": "1.16 eV, 55% of their mean size (0.02 eV without RPBE)", "signs": "agree"}, "rates": {"about": "By transition-state theory, at kT/h over the highest in free energy of the top and the two sides, with no tunnelling, diffusion or count of equivalent paths. Where two fragments meet, a constant is per site, and is to be multiplied by both coverages. The adsorbate's atoms vibrate harmonically on a rigid slab, with imaginary modes and those under 50 cm⁻¹ raised to that, which understates the entropy of what is loosely bound. They leave out the layer's own vibrations and the entropy of its arrangements. The products apart have no energy here, so no rise to them is counted.", "°C": [200, 300, 400], "forward": {"rev-vdW-DF2_zero_point_change_to_the_top_eV": -0.02, "rev-vdW-DF2_prefactor_over_the_top_at_300_°C_per_s": "7.5e+12", "log10_rate_constant_per_s": {"rev-vdW-DF2": [9.9, 10.4, 10.8], "r²SCAN+rVV10": [11.7, 11.9, 12.1], "optB88-vdW": [9.1, 9.8, 10.3], "RPBE": [8.8, 9.5, 10.1], "range": [2.9, 2.4, 2.0], "range_without_RPBE": [2.6, 2.1, 1.8]}}, "from_the_gas": {"about": "Of an ideal gas that is trapped at every collision, and then either leaves or takes this step, on 15 sites a nm². It assumes a free way to where the path begins, which may be a ready hole in the layer, so the real chance may be orders of magnitude lower.", "collisions_per_site_and_s_at_10_Pa": [5700.0, 5200.0, 4800.0], "log10_chance_per_collision_if_the_way_in_is_free": {"rev-vdW-DF2": [-0.1, -0.5, -1.2], "r²SCAN+rVV10": [0.0, 0.0, 0.0], "optB88-vdW": [-0.1, -0.6, -1.3], "RPBE": [-29.3, -25.2, -22.4], "range": [29.3, 25.2, 22.4], "range_without_RPBE": [0.1, 0.6, 1.3]}}}, "in_rev-vdW-DF2": {"apart": {"MoO2Cl2*": "Mo to 2 Mo and 4 Si; Cl to 1 Si; O to 1 Mo and 1 Si; O to 2 Si"}, "along_the_path": {"before": {"eV_against_the_top_on_the_structures_mesh": -0.02, "parting_Mo1–O5_Å": 2.15, "bonded": "Mo to 2 Mo and 4 Si; Cl to 1 Si; O to 1 Mo and 1 Si; O to 2 Si"}, "top": {"eV_against_the_top_on_the_structures_mesh": 0.0, "parting_Mo1–O5_Å": 2.4, "bonded": "Mo to 2 Mo and 4 Si; Cl to 1 Si; O to 1 Mo and 1 Si; O to 1 Mo and 2 Si"}, "after": {"eV_against_the_top_on_the_structures_mesh": -0.47, "parting_Mo1–O5_Å": 3.13, "bonded": "Mo to 2 Mo and 4 Si; Cl to 1 Si; O to 1 Mo and 1 Si; O to 1 Mo and 2 Si"}}, "at_the_top": {"bonds_to_the_slab_Å": {"Mo1–Si(s)": [2.5, 2.52, 2.58, 2.97], "Mo1–Mo(s)": [3.1, 3.16], "Cl2–Si(s)": [2.19], "O4–Si(s)": [1.67], "O4–Mo(s)": [2.12], "O5–Si(s)": [1.73, 1.75], "O5–Mo(s)": [2.46]}, "own_bonds_Å": {"Mo1–Cl2": 2.62, "Mo1–Cl3": 2.33, "Mo1–O4": 2.05, "Mo1–O5": 2.4}, "bader_charge_e": -2.97, "bader_charges_e": {"Mo1": 1.01, "Cl2": -0.64, "Cl3": -0.47, "O4": -1.35, "O5": -1.54}, "work_function_eV": {"the_layer_alone": 5.7, "with_it": 5.48}, "wavenumbers_cm-1": "72i 69 119 161 167 183 192 212 285 326 345 415 510 640 725", "to_the_nearest_spectators_Å": ["O4–Cl(l) 2.82", "O5–Cl(l) 2.95", "O5–Cl(l) 3.09"], "structure_Å": "Mo1 0.00 0.00 -0.01; Cl2 -2.16 0.97 1.11; Cl3 0.67 0.78 2.08; O4 1.68 -1.18 0.04; O5 -0.46 -2.34 -0.34; Si(s) -0.06 -0.07 -2.59; Mo(s) 2.39 -0.80 -1.92; Mo(s) -0.84 2.21 -2.00; Si(s) 1.55 1.58 -1.23; Si(s) -1.67 -1.42 -1.22; Si(s) 1.13 -2.74 0.22; Si(s) -2.99 1.25 -0.90; Mo(s) -0.84 -4.15 -1.95; Cl(l) 3.80 -2.72 1.08; Cl(l) 0.76 -3.24 2.18; Cl(l) -1.45 -5.15 0.45"}}, "notes": ["In RPBE the reactant lies above the free molecule at this structure, so barriers and rates from that state mean little there."], "doubts": ["The barrier to getting through the layer from the gas has no estimate here, and may be what limits this step.", "Some of these results are doubtful; see the notes after them."], "notes_on_the_results": {"doubts": ["MoO2Cl2*, with the layer, moves an atom of the slab by about 1.66 Å, so it doesn't simply lie on the face as that was cut.", "On PET-MAD 24 of 112 starts of MoO2Cl2* broke up, so it may split where it reaches the slab, as most of those starts put it in a ready hole in the layer. Its state is only the lowest that stayed whole.", "In rev-vdW-DF2 1 of 5 starts of MoO2Cl2* on the clean face didn't stay as they were. The lowest of those became MoOCl2* + O*, 0.07 eV below the given state, which may be short-lived.", "The top, with the layer, moves an atom of the slab by about 1.22 Å, so it doesn't simply lie on the face as that was cut."]}, "run_times": ["a search for a fragment's layers with the learned potential PET-MAD (102 atoms): 1,778 s on 16 vCPUs (AMD EPYC).", "anneals by molecular dynamics, and relaxations with a learned potential, and not DFT (94 atoms): 93 s on one shared H100.", "relaxations with a learned potential, and not DFT (94 atoms): 1 s on one shared H100.", "rev-vdW-DF2 relaxation of a slab in our DFT code, 5 runs (94 atoms): 45 to 165 s each on 16 vCPUs (AMD EPYC, Intel Xeon).", "rev-vdW-DF2 single point on a slab in our DFT code, with a search for lower electronic states, 3 runs (94 to 99 atoms): 82 to 233 s each on 16 vCPUs (AMD EPYC, Intel Xeon).", "a search for a fragment's poses with the learned potential PET-MAD (89 atoms): 1,492 s on 16 vCPUs (AMD EPYC).", "a search for a step's saddles with the learned potential PET-MAD, 3 runs (89 to 99 atoms): 1,029 to 1,860 s each on 16 vCPUs (AMD EPYC, Intel Xeon).", "a search for a fragment's poses among spectators with the learned potential PET-MAD (99 atoms): 1,257 s on 16 vCPUs (AMD EPYC).", "rev-vdW-DF2 search for a saddle and its ends in our DFT code, with the learned potential PET-MAD choosing the steps, 2 runs (99 atoms): 1,211 to 1,892 s each on 16 vCPUs (AMD EPYC).", "r²SCAN+rVV10 single point on a slab in our DFT code, with a search for lower electronic states, 2 runs (94 to 99 atoms): 91 to 153 s each on 16 vCPUs (AMD EPYC).", "optB88-vdW single point on a slab in our DFT code, with a search for lower electronic states, 2 runs (94 to 99 atoms): 32 to 98 s each on 16 vCPUs (AMD EPYC, Intel Xeon).", "RPBE single point on a slab in our DFT code, with a search for lower electronic states, 2 runs (94 to 99 atoms): 28 to 29 s each on 16 vCPUs (AMD EPYC).", "rev-vdW-DF2 force constants of an adsorbate by finite differences in our DFT code (99 atoms): 628 s on 16 vCPUs (Intel Xeon)."]}